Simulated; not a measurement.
{"formula": "C6H12N2O7Te", "space_group": "P-1", "property": "electric field gradients and quadrupole couplings", "method": {"name": "r²SCAN+rVV10", "program": "dft", "known_error": "In our tests on 74 crystals, 83 quadrupole couplings of various elements lay typically 10% from the measured ones, and within 25% four times in five, though small ones can be far off."}, "notes": ["The gradients are for atoms at rest. Vzz is the tensor's principal value of largest size. A coupling is the size of eQVzz/h, for the isotope's tabulated quadrupole moment Q (Stone, IAEA, INDC(NDS)-0833, 2021). A site's number counts its element's sites in the structure's order.", "Spin–orbit coupling is left out, which can move the gradients at and beside Te. In our tests it moved some heavy elements' by next to nothing, and Bi's in Bi₂Se₃ by over half.", "Our tests had no ²H, and no ¹⁴N in a molecule. Where water or a CH₃, NH₃ or NH₄ group turns, a measured coupling is an average, and can be far smaller.", "The remaining notes are on the crystal's structure and ground state.", "In a crystal of molecules, the gap in r²SCAN+rVV10 was typically 35 to 45% narrower than by G₀W₀ in our tests."], "caution": "Some of these results are doubtful; see the notes after them.", "structure": {"cell": {"a": 6.999, "b": 7.384, "c": 10.518, "alpha": 70.26, "beta": 79.05, "gamma": 89.94}, "sites": [["C", "2i", 0.0522, 0.2431, 0.3615], ["C", "2i", 0.0602, 0.2734, 0.4841], ["C", "2i", 0.1089, 0.7694, 0.4139], ["C", "2i", 0.2478, 0.354, 0.4963], ["C", "2i", 0.2758, 0.8482, 0.5679], ["C", "2i", 0.2798, 0.8306, 0.4404], ["H", "2i", 0.0547, 0.4402, 0.8779], ["H", "2i", 0.0966, 0.8554, 0.7993], ["H", "2i", 0.1103, 0.7523, 0.3155], ["H", "2i", 0.1399, 0.0245, 0.0723], ["H", "2i", 0.1823, 0.2657, 0.2816], ["H", "2i", 0.1644, 0.3013, 0.7051], ["H", "2i", 0.3569, 0.4776, 0.9252], ["H", "2i", 0.3942, 0.4206, 0.6238], ["H", "2i", 0.3735, 0.548, 0.2139], ["H", "2i", 0.4054, 0.888, 0.5975], ["H", "2i", 0.4134, 0.8632, 0.3631], ["H", "2i", 0.4379, 0.0719, 0.1138], ["O", "2i", 0.0351, 0.6304, 0.154], ["O", "2i", 0.0747, 0.8832, 0.8915], ["O", "2i", 0.2296, 0.5346, 0.9387], ["O", "2i", 0.2633, 0.9579, 0.0727], ["O", "2i", 0.3772, 0.4266, 0.3905], ["O", "2i", 0.433, 0.6213, 0.1172], ["O", "2i", 0.4722, 0.8537, 0.8571], ["N", "2i", 0.1114, 0.8167, 0.6631], ["N", "2i", 0.2726, 0.3477, 0.62], ["Te", "2i", 0.2512, 0.7485, 0.0029]], "relaxed_in": "r²SCAN+rVV10", "starting_structure": "a measured one from the Crystallography Open Database"}, "values": {"sites": {"C1": {"Vzz_1e21_V_per_m2": 3.49, "asymmetry": 0.58}, "C2": {"Vzz_1e21_V_per_m2": 2.18, "asymmetry": 0.56}, "C3": {"Vzz_1e21_V_per_m2": 4.05, "asymmetry": 0.1}, "C4": {"Vzz_1e21_V_per_m2": 3.55, "asymmetry": 0.3}, "C5": {"Vzz_1e21_V_per_m2": 3.31, "asymmetry": 0.69}, "C6": {"Vzz_1e21_V_per_m2": 3.02, "asymmetry": 0.06}, "H1": {"Vzz_1e21_V_per_m2": 3.15, "asymmetry": 0.13, "isotope": "2H", "quadrupole_coupling_size_MHz": 0.218, "highest_NQR_line_MHz": 0.171}, "H2": {"Vzz_1e21_V_per_m2": 1.66, "asymmetry": 0.23, "isotope": "2H", "quadrupole_coupling_size_MHz": 0.115, "highest_NQR_line_MHz": 0.092}, "H3": {"Vzz_1e21_V_per_m2": 2.76, "asymmetry": 0.06, "isotope": "2H", "quadrupole_coupling_size_MHz": 0.191, "highest_NQR_line_MHz": 0.146}, "H4": {"Vzz_1e21_V_per_m2": 3.0, "asymmetry": 0.14, "isotope": "2H", "quadrupole_coupling_size_MHz": 0.207, "highest_NQR_line_MHz": 0.163}, "H5": {"Vzz_1e21_V_per_m2": 2.73, "asymmetry": 0.06, "isotope": "2H", "quadrupole_coupling_size_MHz": 0.189, "highest_NQR_line_MHz": 0.145}, "H6": {"Vzz_1e21_V_per_m2": 3.37, "asymmetry": 0.18, "isotope": "2H", "quadrupole_coupling_size_MHz": 0.233, "highest_NQR_line_MHz": 0.186}, "H7": {"Vzz_1e21_V_per_m2": 3.08, "asymmetry": 0.13, "isotope": "2H", "quadrupole_coupling_size_MHz": 0.213, "highest_NQR_line_MHz": 0.166}, "H8": {"Vzz_1e21_V_per_m2": 3.04, "asymmetry": 0.17, "isotope": "2H", "quadrupole_coupling_size_MHz": 0.21, "highest_NQR_line_MHz": 0.166}, "H9": {"Vzz_1e21_V_per_m2": 3.37, "asymmetry": 0.1, "isotope": "2H", "quadrupole_coupling_size_MHz": 0.233, "highest_NQR_line_MHz": 0.181}, "H10": {"Vzz_1e21_V_per_m2": 2.8, "asymmetry": 0.07, "isotope": "2H", "quadrupole_coupling_size_MHz": 0.193, "highest_NQR_line_MHz": 0.148}, "H11": {"Vzz_1e21_V_per_m2": 2.81, "asymmetry": 0.07, "isotope": "2H", "quadrupole_coupling_size_MHz": 0.194, "highest_NQR_line_MHz": 0.149}, "H12": {"Vzz_1e21_V_per_m2": 3.13, "asymmetry": 0.13, "isotope": "2H", "quadrupole_coupling_size_MHz": 0.216, "highest_NQR_line_MHz": 0.169}, "O1": {"Vzz_1e21_V_per_m2": -12.9, "asymmetry": 0.81, "isotope": "17O", "quadrupole_coupling_size_MHz": 7.96, "highest_NQR_line_MHz": 2.17}, "O2": {"Vzz_1e21_V_per_m2": -11.9, "asymmetry": 0.88, "isotope": "17O", "quadrupole_coupling_size_MHz": 7.38, "highest_NQR_line_MHz": 1.99}, "O3": {"Vzz_1e21_V_per_m2": -13.1, "asymmetry": 0.77, "isotope": "17O", "quadrupole_coupling_size_MHz": 8.09, "highest_NQR_line_MHz": 2.22}, "O4": {"Vzz_1e21_V_per_m2": -13.0, "asymmetry": 0.79, "isotope": "17O", "quadrupole_coupling_size_MHz": 8.02, "highest_NQR_line_MHz": 2.2}, "O5": {"Vzz_1e21_V_per_m2": -13.4, "asymmetry": 0.58, "isotope": "17O", "quadrupole_coupling_size_MHz": 8.28, "highest_NQR_line_MHz": 2.35}, "O6": {"Vzz_1e21_V_per_m2": -12.7, "asymmetry": 0.87, "isotope": "17O", "quadrupole_coupling_size_MHz": 7.88, "highest_NQR_line_MHz": 2.13}, "O7": {"Vzz_1e21_V_per_m2": -13.2, "asymmetry": 0.84, "isotope": "17O", "quadrupole_coupling_size_MHz": 8.16, "highest_NQR_line_MHz": 2.22}, "N1": {"Vzz_1e21_V_per_m2": -8.06, "asymmetry": 0.2, "Vzz_axis": "at 60° to its shortest bond (to C)", "isotope": "14N", "quadrupole_coupling_size_MHz": 3.98, "highest_NQR_line_MHz": 3.19}, "N2": {"Vzz_1e21_V_per_m2": -5.89, "asymmetry": 0.34, "Vzz_axis": "at 86° to the line to its nearest atom, an H", "isotope": "14N", "quadrupole_coupling_size_MHz": 2.91, "highest_NQR_line_MHz": 2.43}, "Te": {"Vzz_1e21_V_per_m2": 4.16, "asymmetry": 0.92}}}, "ground_state": {"method": "r²SCAN+rVV10", "program": "dft", "energy_above_hull_meV_per_atom": 204, "magnetic_order": "none"}, "notes_on_the_results": {"notes": ["By Löwdin's projections, N1's p orbital along the axis of Vzz holds 1.53 electrons, and the two across it 1.18 each on average; N2's p orbital along the axis of Vzz holds 1.61 electrons, and the two across it 1.30 each on average. These counts move charge from anions to cations, so they compare only between sites with like neighbours, and to about 0.03 electron. In our tests such counts followed large changes of a gradient, but not always those of about 10%.", "Where the asymmetry is near 1, Vzz's sign and axis say little."]}, "run_times": {"this_property": ["r²SCAN+rVV10 single point with electric field gradients (56 atoms, 96 k-points): 20 s on 16 vCPUs (AMD EPYC).", "r²SCAN+rVV10 single point (56 atoms, 96 k-points): 56 s on 16 vCPUs (Intel Xeon).", "Together these used 20 vCPU-minutes."]}}